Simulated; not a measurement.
{"formula": "In2HfF6", "space_group": "C2/m", "property": "lattice thermal conductivity", "of": {"temperature_K": 300}, "method": {"name": "harmonic phonons by finite displacements in r²SCAN+rVV10", "program": "Our DFT code for the forces and phonopy 4.13 for the interpolation, with our own scripts for the force constants and sums", "known_error": "In our tests of r²SCAN, 11 of 136 crystals with a measured structure had an imaginary mode, and in 7 crystals whose lowest mode was at 20i to 73i cm⁻¹, VASP's lay within 9 cm⁻¹ of it."}, "notes": ["The values leave out spin–orbit coupling.", "The remaining notes are on the crystal's structure and ground state.", "The gap of a halide in r²SCAN+rVV10 is typically 25 to 35% too narrow, by our tests."], "values": {"conductivity_W_per_m_K": null}, "structure": {"cell": {"a": 6.746, "b": 7.522, "c": 6.803, "beta": 109.48}, "sites": [["In", "4i", 0.3589, 0, 0.6681], ["Hf", "2a", 0, 0, 0], ["F", "4i", 0.3079, 0, 0.0276], ["F", "8j", 0.0498, 0.1858, 0.2201]], "relaxed_in": "r²SCAN+rVV10", "starting_structure": "a calculated one from the Alexandria database"}, "ground_state": {"method": "r²SCAN+rVV10", "program": "our DFT code", "energy_above_hull_meV_per_atom": 63, "magnetic_order": "none"}, "notes_on_the_results": {"notes": ["No conductivity was calculated, since the Boltzmann equation needs every phonon to be real.", "There are imaginary modes at 1 of the 6 wavevectors that were calculated. The lowest calculated mode is 20i cm⁻¹ at Γ. It has 100% of its kinetic energy on F. F moves furthest. So the crystal would probably distort at 0 K, unless zero-point motion prevents it. Heat can make such a structure stable, which harmonic phonons can't show. The interpolation between the waves goes down to 42i cm⁻¹, which may be its own error."]}, "run_times": {"this_property": ["Our DFT code, r²SCAN+rVV10 single point, 19 runs (9 atoms, 96 k-points): 11 to 15 s each on 4 vCPUs (AMD EPYC), summing to 4.1 min.", "Our DFT code, r²SCAN+rVV10 single point, 57 runs (18 atoms, 48 k-points): 8 to 15 s each on 16 vCPUs (AMD EPYC), summing to 11 min.", "Our DFT code, r²SCAN DFPT permittivity and Born charges with their ground state (9 atoms, 63 k-points, further k-points of its own for the field's response): 14 s on 16 vCPUs (AMD EPYC).", "phonopy, phonon spectrum and thermal properties from given force constants (9 atoms): 4 s on 4 vCPUs (AMD EPYC).", "phonopy, phonon density of states from given force constants (9 atoms): 2 s on 4 vCPUs (AMD EPYC).", "Together these used 3.2 vCPU-hours."]}}